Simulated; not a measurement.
{"formula": "ScRhAu2", "space_group": "I4/mmm", "property": "Mössbauer parameters", "of": {"nucleus": "197Au"}, "method": {"name": "r²SCAN", "program": "dft", "known_error": "Those of linear gold(I) were 11 to 38% too small, and those of square-planar gold(III) up to 1.9 mm/s off, most of all where the measured one is near zero."}, "notes": ["Spin–orbit coupling is left out, which can move the gradients at and beside Au. In our tests it moved some heavy elements' by next to nothing, and Bi's in Bi₂Se₃ by over half."], "values": {"sites": {"Au": {"isomer_shift_mm_per_s": null, "quadrupole_splitting_mm_per_s": 0.38, "Vzz_1e21_V_per_m2": 3.6, "asymmetry": 0, "Vzz_axis": "along c"}}}, "structure": {"cell": {"a": 3.918, "c": 8.668}, "sites": [["Sc", "2a", 0, 0, 0], ["Rh", "2b", 0, 0, 0.5], ["Au", "4d", 0, 0.5, 0.25]], "relaxed_in": "r²SCAN", "starting_structure": "a calculated one from the Alexandria database"}, "ground_state": {"method": "r²SCAN", "program": "dft", "energy_above_hull_meV_per_atom": 50, "magnetic_order": "none"}, "notes_on_the_results": {"notes": ["The parameters are for atoms at rest. Velocities are for the γ ray of 77.3 keV. The splitting has the sign of eQVzz, for the ground level's tabulated quadrupole moment Q of +547 mb (Stone, IAEA, INDC(NDS)-0833, 2021).", "At Au the isomer shift comes out as +2.29 mm/s.", "By Löwdin's projections in the DFT code, Au's d orbitals hold 9.63 electrons, and dxy + dx²−y² − (dxz + dyz)/2 − dz² is 0.00, with z along the axis of Vzz. These counts move charge from anions to cations, so they compare only between sites with like neighbours, and to about 0.03 electron. A positive imbalance makes Vzz more positive, but uneven p orbitals, which aren't counted, often outweigh it.", "The isomer shift is against a source in Pt, from the density at the nucleus by a straight line that is fitted to the measured shifts of 12 sites. It misses those by nearly a fifth of their range, so the shift isn't given as a value.", "The remaining notes are on the crystal's structure and ground state.", "The crystal lies 50 meV per atom above another structure of this formula, one from OQMD in space group P4/mmm."]}, "run_times": {"this_property": ["r²SCAN single point with electric field gradients (4 atoms, 16,000 k-points): 48 s on 4 vCPUs (Intel Xeon).", "r²SCAN single point with electric field gradients on a coarser k-mesh as a check (4 atoms, 6,615 k-points): 31 s on 4 vCPUs (Intel Xeon).", "r²SCAN single point (4 atoms, 3,200 k-points): 27 s on 4 vCPUs (Intel Xeon).", "Together these used 7.1 vCPU-minutes."]}}